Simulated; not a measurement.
{"material": "amorphous SiO₂/largely crystalline HfO₂ with an oxide layer of 75% Ge and 25% Ta", "family": "dipole layers between amorphous silica and largely crystalline hafnia", "design": {"dopant": "Ta", "codopant": "Ge", "share": 75}, "added_cations_1e14_per_cm2": {"Ge": 5.44, "Ta": 1.81}, "method": "Learned potentials made this structure. NEP89 quenched the two films, and PET-MAD relaxed them, and then, with every mass set to 25 u, melted the middle of the stack at 5000 K, held it at 3200 K for 4.5 ps, cooled it to 1400 K in 9 ps and then to 100 K, and relaxed it. r²SCAN at 500 eV (PAW, Γ point, dipole correction) then relaxed it for up to 12 steps, towards 0.12 eV/Å. Atoms tagged 0 stayed where the potentials put them, and those tagged 2 moved as one body. The undoped stacks' and crystalline oxides' values were calculated beforehand in the DFT code, with the same PAW files. A threshold shift is the vacuum step of a blank, which is the same stack with a layer of HfO₂, less this stack's.", "check_against_measurements": "This method missed its check: for six elements, differences between mean shifts were 0.32 V off, where 0.25 was allowed and predicting no change gives 0.44. That supports a large change's direction, and not its size. The other quantities are unchecked. No measured shift was compared for Ge.", "limits": "There is no silicon channel, gate metal or fixed charge, and the layer was put at the interface by hand. The potentials have no explicit long-range electrostatics. PET-MAD's energies favour large dipoles more than r²SCAN's do, so it probably exaggerates differences between layers. The slab's free faces can set its gap. The melt's height is fixed by an assumed volume for each oxide, which the added thickness mostly repeats.", "note": "This is one small glass. Its step scatters from glass to glass by 0.6 to 1.2 V, depending on the layer, so only the mean of many is a prediction. A state's shares are as the DFT code divides it among the atoms, and another division would give other shares.", "zero_of_the_shifts": "The blank only adds HfO₂ to HfO₂, which should shift nothing, yet its vacuum step lies 0.26 ± 0.05 V from that of the stack with no layer, for an unknown cause. So the zero of these shifts is unsure by about that much, and those from the blank were mostly more negative than the measured ones. This layer's mean shift is negative from the blank and positive from the stack with no layer, so the calculation doesn't show which way it moves a threshold.", "threshold_shift_of_all_cells_V": {"mean": -0.209, "standard_error": 0.072, "cells": 126, "mean_from_the_stack_with_no_layer": 0.06}, "r2SCAN": {"vacuum_step_hafnia_less_silica_eV": 0.118, "slab_gap_eV": 2.944, "highest_filled_state_shares": {"O": 0.96, "Si": 0.0, "Hf": 0.04, "Ge": 0.0, "Ta": 0.0}, "lowest_empty_state_shares": {"O": 0.55, "Si": 0.03, "Hf": 0.07, "Ge": 0.26, "Ta": 0.09}, "threshold_shift_V": -1.002, "largest_force_left_eV_per_angstrom": 0.039, "dopants": {"Ge": {"effective_coordination_number": 3.95, "oxygen_bond_angstrom": 1.747, "share_of_its_oxygens_on_Si": 0.2, "share_of_its_oxygens_on_Hf": 0.6}, "Ta": {"effective_coordination_number": 5.17, "oxygen_bond_angstrom": 1.944, "share_of_its_oxygens_on_Si": 0.1, "share_of_its_oxygens_on_Hf": 0.7}}, "Si_O_Si_bridges": 44, "oxygens_on_one_Si": 8, "O_O_bonds": 0}, "structure_from_the_learned_potentials": {"cell_angstrom": [10.5, 10.5, 29.0], "elements": "O Si O O O O Si O O O Si O O Si O O Si Si Si O O Si O O O Si Si O Si O O O Si O O Si Si O O Si O Si O Si O O O O Si Si O O Si O O Si O O Si O O O O O O O Si O O O Si O O O Hf O O O O O Hf O O Hf O O Hf O O O Hf O O O Hf O O O Hf O Hf O O O O O O O O O O O Hf O O Hf Hf Hf O O Hf O O Hf Hf Hf Hf Hf Hf Hf O O O Hf Hf Hf O O O O O O Hf O Ge O O O O O O O O O O Ge O O Ta Ge O O O Ge O Ta O Ge Ge", "tags": "0100100010110011011101001011001101001001100010000001001000010111011011111122122211121122122121122121112221121222221121222221212221111111211112121111111111111111111111111", "positions_angstrom": [[7.891, 5.193, 6.205], [9.249, 1.874, 10.361], [6.822, 0.282, 7.934], [1.609, 0.13, 7.885], [2.216, 0.843, 9.923], [0.536, 1.276, 5.763], [8.693, 3.921, 6.869], [8.406, 7.182, 7.906], [3.136, 9.768, 11.648], [0.491, 7.145, 7.798], [8.834, 4.709, 9.961], [7.782, 1.806, 9.733], [2.058, 3.404, 5.255], [9.74, 7.282, 8.844], [9.676, 6.105, 9.99], [6.801, 8.903, 10.006], [4.563, 2.6, 8.143], [1.849, 9.986, 12.613], [3.5, 4.235, 10.545], [8.895, 5.222, 13.128], [5.439, 8.671, 7.638], [9.722, 9.408, 11.11], [3.94, 5.146, 5.116], [1.858, 6.798, 5.525], [2.882, 5.578, 9.826], [4.308, 0.776, 5.814], [5.948, 5.78, 10.64], [0.596, 9.232, 11.918], [6.03, 9.64, 8.788], [7.02, 7.79, 5.732], [6.092, 9.146, 12.755], [1.113, 3.78, 13.957], [7.302, 1.797, 8.2], [9.866, 8.73, 9.616], [4.41, 7.724, 5.37], [0.564, 7.515, 6.202], [6.934, 8.484, 11.582], [9.622, 7.086, 5.574], [4.414, 2.258, 5.066], [8.48, 4.954, 16.773], [9.434, 0.526, 11.217], [1.221, 1.483, 8.687], [6.127, 2.892, 8.241], [3.434, 6.524, 5.852], [4.87, 4.76, 11.298], [3.928, 3.719, 7.189], [5.436, 10.142, 5.457], [4.317, 1.161, 7.406], [8.194, 6.815, 6.325], [3.628, 3.622, 5.6], [8.135, 2.38, 6.916], [2.128, 9.24, 14.005], [0.884, 2.815, 6.184], [3.536, 6.479, 7.462], [10.217, 1.659, 9.099], [1.424, 10.497, 6.263], [8.848, 4.271, 8.429], [2.868, 0.084, 5.527], [5.616, 8.594, 6.021], [7.271, 4.941, 10.297], [0.703, 9.109, 5.944], [6.54, 6.836, 11.77], [9.451, 3.443, 10.832], [4.741, 10.321, 9.575], [10.112, 3.799, 6.095], [3.895, 2.987, 9.575], [3.607, 6.847, 9.037], [1.507, 2.741, 7.7], [5.19, 6.643, 9.507], [8.53, 8.591, 11.819], [3.223, 9.951, 10.032], [3.049, 8.361, 9.424], [6.655, 6.058, 20.187], [7.762, 7.689, 14.289], [10.112, 0.649, 22.405], [8.365, 10.033, 22.118], [10.099, 0.648, 20.347], [6.613, 9.711, 23.93], [8.363, 7.309, 21.926], [8.36, 2.06, 21.918], [7.056, 2.161, 17.532], [6.972, 8.549, 19.725], [5.247, 2.812, 16.243], [4.861, 8.564, 23.507], [9.352, 8.832, 18.791], [6.579, 0.788, 20.327], [1.361, 8.565, 23.51], [1.361, 4.787, 22.12], [2.142, 3.007, 16.538], [4.861, 10.034, 22.115], [8.361, 3.31, 23.504], [1.408, 5.65, 17.74], [8.362, 4.784, 22.118], [3.225, 6.005, 20.187], [8.37, 7.058, 19.494], [3.113, 2.018, 23.874], [3.116, 7.269, 23.883], [8.621, 6.285, 17.654], [6.612, 5.898, 22.409], [1.312, 6.483, 14.726], [4.985, 7.115, 19.745], [5.372, 0.729, 18.02], [4.859, 4.786, 22.119], [6.608, 7.27, 23.878], [6.611, 2.018, 23.872], [3.194, 2.866, 19.001], [8.221, 3.734, 17.758], [4.858, 7.311, 21.923], [0.425, 8.634, 16.316], [4.859, 2.06, 21.918], [10.108, 2.017, 23.877], [1.361, 10.035, 22.117], [3.111, 0.649, 22.403], [1.358, 7.313, 21.928], [5.699, 8.397, 16.018], [4.794, 1.672, 19.793], [8.363, 8.563, 23.509], [4.478, 9.8, 17.004], [3.11, 9.711, 23.93], [1.358, 2.062, 21.92], [4.86, 3.31, 23.504], [10.113, 9.71, 23.934], [10.109, 7.268, 23.886], [1.294, 5.371, 19.668], [10.111, 5.9, 22.412], [8.258, 10.201, 19.852], [1.36, 3.313, 23.506], [6.613, 0.647, 22.402], [3.11, 5.901, 22.411], [7.148, 5.967, 13.843], [0.907, 0.748, 18.081], [2.962, 0.328, 16.317], [7.968, 0.144, 13.63], [1.479, 4.912, 15.955], [4.151, 3.868, 17.592], [1.293, 1.722, 19.807], [6.611, 4.459, 23.932], [0.685, 3.553, 19.586], [3.491, 5.112, 15.975], [8.363, 0.786, 18.182], [8.097, 9.657, 16.047], [10.111, 4.458, 23.934], [9.758, 10.043, 17.051], [3.109, 4.459, 23.934], [9.838, 4.062, 13.954], [7.359, 5.124, 15.611], [1.53, 1.088, 12.824], [10.073, 6.15, 20.246], [5.704, 3.221, 18.766], [3.174, 7.938, 16.119], [9.319, 2.514, 13.391], [2.427, 3.624, 11.593], [6.369, 2.529, 13.563], [4.348, 8.533, 18.531], [3.071, 0.72, 20.298], [7.914, 1.788, 14.075], [7.837, 2.01, 15.759], [5.224, 6.259, 14.412], [6.936, 9.366, 14.616], [1.57, 1.335, 16.533], [0.125, 0.901, 15.69], [9.844, 4.521, 15.745], [3.646, 2.538, 13.956], [1.616, 8.11, 15.222], [5.444, 0.278, 15.099], [4.634, 6.723, 16.103], [4.993, 5.874, 17.832], [5.115, 1.984, 14.691], [2.2, 2.666, 13.024]]}, "structure_after_r2SCAN": {"cell_angstrom": [10.5, 10.5, 29.0], "elements": "O Si O O O O Si O O O Si O O Si O O Si Si Si O O Si O O O Si Si O Si O O O Si O O Si Si O O Si O Si O Si O O O O Si Si O O Si O O Si O O Si O O O O O O O Si O O O Si O O O Hf O O O O O Hf O O Hf O O Hf O O O Hf O O O Hf O O O Hf O Hf O O O O O O O O O O O Hf O O Hf Hf Hf O O Hf O O Hf Hf Hf Hf Hf Hf Hf O O O Hf Hf Hf O O O O O O Hf O Ge O O O O O O O O O O Ge O O Ta Ge O O O Ge O Ta O Ge Ge", "tags": "0100100010110011011101001011001101001001100010000001001000010111011011111122122211121122122121122121112221121222221121222221212221111111211112121111111111111111111111111", "positions_angstrom": [[7.891, 5.193, 6.205], [9.247, 1.89, 10.364], [6.822, 0.282, 7.934], [1.609, 0.13, 7.885], [2.235, 0.868, 9.902], [0.536, 1.276, 5.763], [8.693, 3.921, 6.869], [8.406, 7.182, 7.906], [3.14, 9.829, 11.654], [0.491, 7.145, 7.798], [8.833, 4.724, 9.962], [7.786, 1.817, 9.724], [2.058, 3.404, 5.255], [9.74, 7.282, 8.844], [9.697, 6.105, 9.979], [6.809, 8.93, 10.017], [4.563, 2.6, 8.143], [1.847, 10.11, 12.604], [3.522, 4.263, 10.553], [8.986, 5.394, 13.21], [5.439, 8.671, 7.638], [9.745, 9.427, 11.107], [3.94, 5.146, 5.116], [1.858, 6.798, 5.525], [2.894, 5.591, 9.816], [4.308, 0.776, 5.814], [5.96, 5.829, 10.669], [0.625, 9.296, 11.906], [6.03, 9.64, 8.788], [7.02, 7.79, 5.732], [6.148, 9.22, 12.783], [1.185, 3.944, 14.003], [7.302, 1.797, 8.2], [9.87, 8.73, 9.613], [4.41, 7.724, 5.37], [0.564, 7.515, 6.202], [6.955, 8.533, 11.606], [9.622, 7.086, 5.574], [4.414, 2.258, 5.066], [8.614, 5.158, 16.869], [9.431, 0.537, 11.199], [1.221, 1.483, 8.687], [6.127, 2.892, 8.241], [3.434, 6.524, 5.852], [4.889, 4.792, 11.299], [3.928, 3.719, 7.189], [5.436, 10.142, 5.457], [4.317, 1.161, 7.406], [8.194, 6.815, 6.325], [3.628, 3.622, 5.6], [8.135, 2.38, 6.916], [2.116, 9.474, 14.042], [0.884, 2.815, 6.184], [3.536, 6.479, 7.462], [10.224, 1.685, 9.104], [1.424, 10.497, 6.263], [8.848, 4.271, 8.429], [2.868, 0.084, 5.527], [5.616, 8.594, 6.021], [7.279, 4.997, 10.291], [0.703, 9.109, 5.944], [6.553, 6.889, 11.795], [9.428, 3.457, 10.835], [4.746, 10.329, 9.567], [10.112, 3.799, 6.095], [3.905, 3.01, 9.576], [3.613, 6.863, 9.043], [1.507, 2.741, 7.7], [5.193, 6.679, 9.524], [8.557, 8.616, 11.824], [3.231, 9.972, 10.041], [3.051, 8.379, 9.425], [6.813, 6.305, 20.247], [7.863, 7.864, 14.332], [10.272, 0.927, 22.477], [8.524, 10.311, 22.19], [10.239, 0.91, 20.41], [6.772, 9.989, 24.002], [8.523, 7.587, 21.998], [8.52, 2.338, 21.991], [7.164, 2.381, 17.597], [7.093, 8.796, 19.817], [5.288, 3.025, 16.302], [5.021, 8.841, 23.579], [9.46, 9.092, 18.838], [6.735, 1.069, 20.386], [1.521, 8.843, 23.583], [1.52, 5.064, 22.193], [2.261, 3.266, 16.622], [5.021, 10.312, 22.188], [8.521, 3.588, 23.577], [1.551, 5.88, 17.828], [8.522, 5.062, 22.191], [3.395, 6.274, 20.262], [8.526, 7.309, 19.579], [3.272, 2.296, 23.946], [3.276, 7.547, 23.955], [8.758, 6.491, 17.744], [6.771, 6.176, 22.482], [1.384, 6.712, 14.808], [5.163, 7.384, 19.831], [5.493, 0.953, 18.102], [5.019, 5.064, 22.192], [6.768, 7.548, 23.95], [6.77, 2.296, 23.945], [3.318, 3.143, 19.101], [8.378, 3.913, 17.827], [5.018, 7.588, 21.995], [0.573, 8.888, 16.428], [5.019, 2.338, 21.991], [10.268, 2.295, 23.95], [1.521, 10.313, 22.19], [3.271, 0.927, 22.476], [1.518, 7.59, 22.0], [5.846, 8.648, 16.059], [4.939, 1.943, 19.88], [8.523, 8.84, 23.581], [4.609, 10.056, 17.045], [3.27, 9.989, 24.003], [1.518, 2.34, 21.993], [5.02, 3.588, 23.577], [10.273, 9.987, 24.006], [10.269, 7.545, 23.959], [1.456, 5.636, 19.771], [10.271, 6.178, 22.485], [8.398, 10.464, 19.929], [1.52, 3.591, 23.579], [6.773, 0.925, 22.475], [3.27, 6.179, 22.484], [7.236, 6.137, 13.941], [1.012, 1.034, 18.147], [3.086, 0.599, 16.406], [7.882, 0.402, 13.556], [1.591, 5.154, 16.048], [4.254, 4.122, 17.671], [1.433, 1.99, 19.886], [6.77, 4.737, 24.004], [0.83, 3.827, 19.688], [3.594, 5.388, 16.062], [8.466, 0.99, 18.212], [8.285, 9.906, 15.961], [10.27, 4.736, 24.007], [9.88, 10.307, 17.096], [3.269, 4.737, 24.006], [9.917, 4.239, 14.062], [7.493, 5.32, 15.704], [1.508, 1.217, 12.724], [10.231, 6.427, 20.314], [5.822, 3.463, 18.799], [3.296, 8.213, 16.121], [9.351, 2.713, 13.477], [2.461, 3.686, 11.62], [6.363, 2.803, 13.642], [4.513, 8.697, 18.487], [3.226, 0.986, 20.361], [7.904, 2.017, 14.109], [7.876, 2.198, 15.801], [5.34, 6.47, 14.538], [7.032, 9.553, 14.638], [1.687, 1.597, 16.604], [0.252, 1.166, 15.738], [9.969, 4.727, 15.837], [3.602, 2.537, 14.038], [1.709, 8.338, 15.292], [5.523, 0.481, 15.148], [4.747, 6.982, 16.22], [5.142, 6.102, 17.904], [5.136, 2.181, 14.767], [2.195, 2.768, 13.073]]}, "run_times": ["melt and quench of 2 cells with the learned potential PET-MAD, 64 runs (169 atoms): 2,138 to 6,758 s each on 4 vCPUs (AMD EPYC, Intel Xeon).", "r²SCAN relaxation, 127 runs (169 atoms): 109 to 902 s each on 16 vCPUs (AMD EPYC, Intel Xeon).", "HSE06 single point, 4 runs (169 atoms): 449 to 876 s each on 16 vCPUs (AMD EPYC, Intel Xeon)."]}